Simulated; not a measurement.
{"title": "A matched pair for the selective deposition of Ru: Ru(EtCp)₂, with aniline as the inhibitor, on Cu(110) and on SiOCH", "precursor": "Ru(EtCp)₂ [bis(ethylcyclopentadienyl)ruthenium]", "inhibitor": "aniline", "series": ["Selective deposition: Ru(EtCp)₂ [bis(ethylcyclopentadienyl)ruthenium], after aniline, on two surfaces. The first is each member in turn, and the second is methylated amorphous SiO₂ (a model of SiOCH), with 2.8 Si–CH₃ and 1.4 OH per nm²"], "method": "Plane-wave PAW DFT, on periodic slabs. Learned potentials quenched any glass and proposed the poses and paths, and r²SCAN+rVV10 refined the lowest, so it gives the structures, bond lengths and charges. The other functionals' energies are single points on those structures, with hybrids only where the slab has a gap. A lower pose or path may exist, and only a few sorts of first reaction were searched. On a layer those were up to three sorts at what is left of the surface, and one attack on the inhibitor.", "known_errors": "Such calculations failed our test of whether they predict a measured selectivity. A kinetic rule, which we fixed beforehand, turned their energies into a call of growth on one surface, on the other, or with no selectivity. It was right for 22 of 50 published cases (44%), where always saying “no selectivity” is right for 25. Of the 25 selective cases it got 6 and had 3 backwards, and it called 9 of the other 25 selective. Where all the functionals agreed it was right for 19 of 38. On 24 further cases it got 11, as does that same guess. This tests the slabs, the energies and that rule together, and says nothing of any one energy's accuracy. The simpler comparisons of rates that are given here weren't tested themselves, and neither they nor the methods' agreement should be read as a forecast of whether or where a film grows. Each surface is one small, ideal patch, which is taken to stay as it is. A rate is that of the most reactive site that was found, however scarce, so a face with few such sites can seem as reactive as one with many. Steps, grain boundaries, dirt, later reactions, the precursor's decomposition in the gas and the growth of nuclei are left out, so a ratio of first steps' rates isn't a film's selectivity. This method's transition states missed our check against measurements: r²SCAN+rVV10 put 18 of 19, mostly of small molecules on silicon and metals, lower against the gas than experiments do, and was off by 0.38 eV on average (76% of their mean size, or 3.7 decades in a rate at 250 °C), and rev-vdW-DF2 by 0.30 eV (59%). A second check judged r²SCAN+rVV10's mean errors by pass marks that we fixed beforehand. Its measurements are mostly of small molecules, and its desorptions mostly of weakly bound ones, near 200 K. The 55 free-energy barriers to desorption from metals were 22% off, mostly too high, which passes, but is no better than guessing one value for all (rev-vdW-DF2 was 30% off, mostly too low, and misses). Without Au and Ag r²SCAN+rVV10's error is 32%, which would miss. The 31 on bare oxides and graphite were 18% off, which passes (rev-vdW-DF2 was 29% off, and misses). The 20 prefactors of desorption were 1.5 decades off, mostly too high, which only just passes, but is no better than guessing one value for all. The 16 free-energy barriers to a first reaction on metals were 26% off, mostly too low, which misses (rev-vdW-DF2 was 26% off, mostly too low, and misses). The 14 free-energy barriers to a layer's decomposition on metals were 51% off, mostly too high, which misses, and is no better than guessing one value for all (rev-vdW-DF2 was 50% off, and misses). The worst was four times too high, in a perfect layer that left its fragments no free site, and 3 more layers gave no value. The 10 chances that a precursor reacts at a collision were 4.2 decades off, too high in 8, which misses, and is no better than guessing one value for all (rev-vdW-DF2 was 4.0 decades off, too high in 8, and misses). About half of those references are our estimates from the dose that saturates a face, whereas the calculation is for its best site. The 12 chances that H₂ or CH₄ reacts at a collision with a metal were 1.6 decades off, too high in 12, which passes (rev-vdW-DF2 was 1.0 decades off, too high in 10, and passes). The 43 full layers' densities were 27% off, which misses. On metals the outcome was right for 42 of 43 molecules that react on heating, and 18 of 27 that leave whole, which misses. Another 5 of its slowest cases hadn't ended. No rate was checked for a precursor of Mo, Ru or Hf, on a native oxide, or for any precursor on a layer. The SiOCH slab may not be in its lowest form. ", "definitions": "Energies are electronic ones, in eV, with no zero-point term. A binding energy, a top and a reaction energy count from the surface and the molecule apart, and are negative where they lie lower. A reaction's top is its highest saddle, or what stands in for one, and its products may lie higher still. Its barrier is that top above the whole molecule's bound state, as it's given. No barrier was searched between that state and the gas or a path's start, so the desorption barrier is taken as the binding's size. A reaction's values are those of the site where its path was followed, and its product may lie lower at another. A table of the fastest reaction's rates takes each method's own fastest at each temperature. But on a layer each reaction's way in from the gas was followed too, and gives the top where it's the harder step. A star marks what is bound to the surface, and ·H a molecule or ligand that has taken up a hydrogen.", "rates": {"about": "Rates are by transition-state theory, from each named method's energies on r²SCAN+rVV10's structures, with a value for each temperature. The spread is the range of the methods' logarithms. rev-vdW-DF2 and optB88-vdW are close kin, so their agreement shows little. Gases are ideal, with their translation, rigid rotation, symmetry number and spin. Calculated vibrations are r²SCAN+rVV10's harmonic ones, of the whole molecule and of the surface's light atoms that it engages. A small imaginary one counts as real, and any under 50 cm⁻¹ is raised to that. Estimated vibrations come from a rule of ours, which turns a gas's rigid motions into soft vibrations and is fitted to calculated ones, so their prefactors are only typical ones. On 919 calculated states, most of them outside that fit, it misses the free energy's thermal part by 12% on average (about 13-fold in a rate at 280 °C), and by far more with bulky ligands, so it's shifted to match a like calculated state where there is one. For a bulky precursor that is bonded or reacting on an insulator's layer, that shift instead comes from fits of ours to how tightly its structure is held, made on about 4,000 calculated states. With each face left out in turn, they miss those states' thermal part by 5% on average (about threefold in a rate at 250 °C). They're less sure in the most crowded states, and at a top that is no saddle. On a conductor's layer the same fits are used, and are less sure, since they were made on insulators. They're corrected there by half of their mean miss on the clean face, for that precursor or else for others. Every site is taken to cover 0.2 nm², to match the calculated one, to ignore its neighbours and to trap each molecule that strikes it while it's empty. Desorption follows from that by detailed balance. “At once” marks a constant over kT/h, about 10¹³ s⁻¹, where this theory fails and no spread is given. A reaction's rate is how fast an unreacted site is converted for good, if that were its only reaction. A product can fall back until its by-product leaves, or until a further step uses it up, which is assumed to take a second. Only the time that a site spends unreacted is counted, so a rate can exceed that step's. An H atom that splits off an arriving molecule on a metal is assumed not to return. The rate includes the wait for a molecule, so it can't exceed the collisions, and methods that all reach that limit may still differ on the barrier. Tunnelling, other conformers and a weakly bound molecule's free gliding are left out, so the spread isn't the whole error. These are single steps on an ideal face, and not rates of growth.", "celsius": [150, 250, 350], "pressures_Pa": {"precursor": 10, "inhibitor": 100}}, "surfaces": {"Cu(110)": {"is": "bare Cu(110)", "work_function_eV": {"r²SCAN+rVV10": 4.54}}, "SiOCH": {"is": "methylated amorphous SiO₂ (a model of SiOCH), with 2.8 Si–CH₃ and 1.4 OH per nm²", "note": "This is one patch of 1.5 nm² of one glass, whose sites differ from each other and from other patches'. It has strained small rings, and hollows about 5 Å deep. Its methyls are all on top, where a real low-k film also has them inside, and often pores.", "slab's_band_edges_from_the_vacuum_eV": {"r²SCAN+rVV10": {"highest_filled": -7.73, "lowest_empty": -1.43}, "HSE06-D3(BJ)": {"highest_filled": -8.57, "lowest_empty": -1.24}}}}, "precursor_on_the_clean_surfaces": {"Cu(110)": {"cell": "1.08 nm², 72 atoms before the gas, 4×4 k-points and 510 eV", "doubts": ["Some of these results are doubtful; see the notes after them."], "whole_molecule": {"held_by": "2 bonds between its C and the face's Cu", "shortest_distances_Å": {"its C to the face's Cu": 2.32}, "bader_charge_of_the_bound_molecule_e": -0.02, "binding_energy_eV": {"r²SCAN+rVV10": -1.32, "rev-vdW-DF2": -0.94, "optB88-vdW": -1.08, "spread": "0.38 eV (29%)"}, "vibrations": "calculated", "desorption": {"log10_prefactor_per_second_at_250_C": 17.1, "log10_rate_constant_per_second": {"r²SCAN+rVV10": [2.1, 5.0, 6.9], "rev-vdW-DF2": [6.6, 8.6, 9.9], "optB88-vdW": [4.9, 7.3, 8.8], "spread": [4.5, 3.6, 3.0]}}}, "fastest_reaction_by_r²SCAN+rVV10_at_250_C": {"equation": "Ru(EtCp)₂ → C₁₄H₁₇Ru* + H*, by C–H scission", "doubts": ["Some of these results are doubtful; see the notes after them."], "sort": "scission of one of its C–H bonds", "lengths_at_its_top_Å": {"C–H, parting": 1.54}, "bader_charge_of_the_gas's_atoms_at_its_end_e": -0.65, "barrier_eV": {"r²SCAN+rVV10": 0.88, "rev-vdW-DF2": 0.99, "optB88-vdW": 1.0, "spread": "0.12 eV (14%)"}, "top_eV": {"r²SCAN+rVV10": -0.43, "rev-vdW-DF2": 0.05, "optB88-vdW": -0.08, "spread": "0.48 eV (112%)"}, "reaction_energy_eV": {"r²SCAN+rVV10": -1.54, "rev-vdW-DF2": -0.87, "optB88-vdW": -1.0, "spread": "0.67 eV (44%)"}, "vibrations": "calculated", "log10_prefactor_per_second_at_250_C": 12.5, "notes_on_the_results": {"doubts": ["By r²SCAN+rVV10 at 250 °C its H could return within a second, so its rate holds only if that H is carried off."]}}, "log10_rate_of_the_fastest_reaction_per_site_per_second": {"r²SCAN+rVV10": [3.6, 4.0, 3.6], "rev-vdW-DF2": [0.1, -0.1, -0.2], "optB88-vdW": [1.6, 1.2, 0.9], "spread": [3.5, 4.1, 3.8]}, "other_reactions": [{"equation": "Ru(EtCp)₂ → Ru(EtCp)* + EtCp*", "doubts": ["Some of these results are doubtful; see the notes after them."], "r²SCAN+rVV10": {"reaction_energy_eV": -2.53}, "notes_on_the_results": {"doubts": ["One of its bonds parts where no saddle was located, so its saddle is that of another stage.", "Its reaction energy is that of a lower form of the product, to which no way was calculated."]}}], "notes_on_the_results": {"doubts": ["The bound molecule comes within 2.6 Å of its periodic image, so its energy includes that contact."]}}, "SiOCH": {"cell": "1.45 nm², 109 atoms before the gas, 1×1 k-points and 540 eV", "whole_molecule": {"held_by": "no bond or hydrogen bond, going by distances", "shortest_distances_Å": {"its C to the face's H": 2.1}, "bader_charge_of_the_bound_molecule_e": 0.03, "binding_energy_eV": {"r²SCAN+rVV10": -0.84, "rev-vdW-DF2": -0.77, "optB88-vdW": -1.1, "HSE06-D3(BJ)": -0.97, "ωB97M-V": -0.9, "spread": "0.33 eV (39%)"}, "vibrations": "calculated", "desorption": {"log10_prefactor_per_second_at_250_C": 17.3, "log10_rate_constant_per_second": {"r²SCAN+rVV10": [8.6, 10.3, 11.4], "rev-vdW-DF2": [9.3, 10.9, 11.9], "optB88-vdW": [5.5, 7.8, 9.3], "HSE06-D3(BJ)": [7.0, 9.0, 10.3], "ωB97M-V": [7.8, 9.6, 10.8], "spread": [3.8, 3.1, 2.6]}}}, "fastest_reaction_by_r²SCAN+rVV10_at_250_C": {"equation": "O–H* + Ru(EtCp)₂ → O–Ru(EtCp)* + EtCpH", "doubts": ["Some of these results are doubtful; see the notes after them."], "sort": "exchange of its EtCp with the face's O–H", "lengths_at_its_top_Å": {"O–H, parting": 1.24, "H–C, forming": 1.35, "Ru–O, forming": 2.17}, "barrier_eV": {"r²SCAN+rVV10": 2.02, "rev-vdW-DF2": 1.98, "optB88-vdW": 1.91, "HSE06-D3(BJ)": 2.21, "ωB97M-V": 2.35, "spread": "0.44 eV (22%)"}, "top_eV": {"r²SCAN+rVV10": 1.18, "rev-vdW-DF2": 1.2, "optB88-vdW": 0.81, "HSE06-D3(BJ)": 1.24, "ωB97M-V": 1.44, "spread": "0.63 eV (53%)"}, "reaction_energy_with_the_by_product_in_the_gas_eV": {"r²SCAN+rVV10": 1.98, "rev-vdW-DF2": 1.89, "optB88-vdW": 1.57, "HSE06-D3(BJ)": 1.96, "ωB97M-V": 2.02, "spread": "0.45 eV (23%)"}, "desorption_barrier_of_the_by_product_eV": {"r²SCAN+rVV10": 1.73, "rev-vdW-DF2": 1.62, "optB88-vdW": 1.71, "HSE06-D3(BJ)": 1.57, "ωB97M-V": 1.57, "spread": "0.16 eV (9%)"}, "vibrations": "calculated", "log10_prefactor_per_second_at_250_C": 12.2, "notes_on_the_results": {"doubts": ["A stretch of its way has no located saddle, and a higher one may lie there."]}}, "log10_rate_of_the_fastest_reaction_per_site_per_second": {"r²SCAN+rVV10": [-18.6, -14.5, -11.5], "rev-vdW-DF2": [-17.8, -13.6, -10.9], "optB88-vdW": [-13.9, -10.6, -8.3], "HSE06-D3(BJ)": [-18.7, -14.3, -11.4], "ωB97M-V": [-19.5, -15.1, -12.5], "spread": [5.6, 4.5, 4.2]}}}, "inhibitor_on_the_clean_surfaces": {"Cu(110)": {"cell": "1.08 nm², 72 atoms before the gas, 4×4 k-points and 510 eV", "whole_molecule": {"held_by": "1 bond between its N and the face's Cu and 4 bonds between its C and the face's Cu", "shortest_distances_Å": {"its N to the face's Cu": 2.13, "its C to the face's Cu": 2.24}, "bader_charge_of_the_bound_molecule_e": -0.05, "binding_energy_eV": {"r²SCAN+rVV10": -1.7, "rev-vdW-DF2": -1.22, "optB88-vdW": -1.23, "spread": "0.48 eV (28%)"}, "vibrations": "calculated", "desorption": {"log10_prefactor_per_second_at_250_C": 18.0, "log10_rate_constant_per_second": {"r²SCAN+rVV10": [-1.3, 2.4, 4.9], "rev-vdW-DF2": [4.4, 7.0, 8.8], "optB88-vdW": [4.2, 6.9, 8.7], "spread": [5.7, 4.6, 3.9]}}}, "fastest_reaction_by_r²SCAN+rVV10_at_250_C": {"equation": "aniline → NHPh* + H*, by N–H scission", "doubts": ["Some of these results are doubtful; see the notes after them."], "sort": "scission of its N–H bond", "lengths_at_its_top_Å": {"N–H, parting": 1.49}, "bader_charge_of_the_gas's_atoms_at_its_end_e": -0.89, "barrier_eV": {"r²SCAN+rVV10": 1.22, "rev-vdW-DF2": 1.25, "optB88-vdW": 1.33, "spread": "0.11 eV (9%)"}, "top_eV": {"r²SCAN+rVV10": -0.48, "rev-vdW-DF2": 0.03, "optB88-vdW": 0.1, "spread": "0.58 eV (121%)"}, "vibrations": "calculated", "log10_prefactor_per_second_at_250_C": 13.2, "notes_on_the_results": {"doubts": ["By r²SCAN+rVV10 at 250 °C its H could return within a second, so its rate holds only if that H is carried off.", "Its reaction energy is that of a lower form of the product, to which no way was calculated."]}}, "log10_rate_of_the_fastest_reaction_per_site_per_second": {"r²SCAN+rVV10": [1.5, 3.7, 4.9], "rev-vdW-DF2": [1.0, 1.7, 1.6], "optB88-vdW": [0.1, 1.1, 1.0], "spread": [1.4, 2.6, 3.9]}, "other_reactions": [{"equation": "aniline → C₆H₆N* + H*, by C–H scission"}]}, "SiOCH": {"cell": "1.45 nm², 109 atoms before the gas, 1×1 k-points and 540 eV", "whole_molecule": {"held_by": "1 hydrogen bond between its N and the face's H and 1 hydrogen bond between its H and the face's O", "shortest_distances_Å": {"its N to the face's H": 1.87, "its H to the face's O": 2.24}, "bader_charge_of_the_bound_molecule_e": 0.06, "binding_energy_eV": {"r²SCAN+rVV10": -0.93, "rev-vdW-DF2": -0.91, "optB88-vdW": -1.13, "HSE06-D3(BJ)": -1.05, "ωB97M-V": -0.98, "spread": "0.22 eV (24%)"}, "vibrations": "calculated", "desorption": {"log10_prefactor_per_second_at_250_C": 17.6, "log10_rate_constant_per_second": {"r²SCAN+rVV10": [7.8, 9.7, 10.9], "rev-vdW-DF2": [8.1, 9.9, 11.1], "optB88-vdW": [5.4, 7.8, 9.3], "HSE06-D3(BJ)": [6.3, 8.5, 9.9], "ωB97M-V": [7.2, 9.2, 10.5], "spread": [2.7, 2.1, 1.8]}}}, "fastest_reaction_by_r²SCAN+rVV10_at_250_C": {"equation": "aniline → NHPh* + H*, by N–H scission, opening one of the face's Si–O bonds", "doubts": ["Some of these results are doubtful; see the notes after them."], "sort": "scission of its N–H bond", "lengths_at_its_top_Å": {"N–H, parting": 1.48, "O–Si, parting": 1.95, "H–O, forming": 1.08, "N–Si, forming": 1.84}, "bader_charge_of_the_gas's_atoms_at_its_end_e": -0.11, "barrier_eV": {"r²SCAN+rVV10": 1.51, "rev-vdW-DF2": 1.56, "optB88-vdW": 1.6, "HSE06-D3(BJ)": 1.48, "ωB97M-V": 1.52, "spread": "0.12 eV (8%)"}, "top_eV": {"r²SCAN+rVV10": 0.58, "rev-vdW-DF2": 0.65, "optB88-vdW": 0.48, "HSE06-D3(BJ)": 0.43, "ωB97M-V": 0.53, "spread": "0.22 eV (38%)"}, "vibrations": "calculated", "log10_prefactor_per_second_at_250_C": 12.2, "notes_on_the_results": {"doubts": ["By r²SCAN+rVV10 at 250 °C its product mostly falls back, so its rate rests on the assumed further step, and would be higher if that is quicker."]}}, "log10_rate_of_the_fastest_reaction_per_site_per_second": {"r²SCAN+rVV10": [-7.3, -8.1, -7.2], "rev-vdW-DF2": [-9.6, -8.7, -7.4], "optB88-vdW": [-7.5, -7.0, -5.9], "HSE06-D3(BJ)": [-6.1, -7.3, -6.7], "ωB97M-V": [-6.7, -7.5, -7.1], "spread": [3.5, 1.7, 1.5]}, "other_reactions": [{"equation": "OH* + aniline → NHPh* + H₂O", "r²SCAN+rVV10": {"reaction_energy_with_the_by_product_in_the_gas_eV": 0.24}}]}}, "inhibitor_layers": {"Cu(110)": {"form": "a layer of C₆H₆N from aniline, held by N–Cu and C–Cu bonds (aniline → C₆H₆N* + ½ H₂)", "molecules_in_the_cell": 4, "molecules_per_nm2": 3.7, "height_Å": 5.0, "bonds_to_the_face": {"N–Cu": {"for_each_molecule": 2.0, "mean_Å": 1.98}, "C–Cu": {"for_each_molecule": 0.8, "mean_Å": 2.29}}, "share_of_the_face_hidden_from_above": 0.97, "widest_opening_from_above_Å": 0.5, "widest_opening_with_one_missing_Å": 3.6, "energy_of_adding_the_first_eV": {"r²SCAN+rVV10": -1.42, "rev-vdW-DF2": -0.94, "optB88-vdW": -0.98, "spread": "0.48 eV (34%)"}}, "SiOCH": {"form": "a layer of C₆H₆N and H from aniline, held by N–Si bonds, in which each molecule has opened one of the face's own bonds (aniline → C₆H₆N* + H*)", "doubts": ["Some of these results are doubtful; see the notes after them."], "height_Å": 5.3, "bonds_to_the_face": {"N–Si": {"for_each_molecule": 1.0, "mean_Å": 1.73}}, "hydrogen_bonds": {"the face's O–H to its N": {"for_each_molecule": 0.2, "mean_Å": 1.81}}, "share_of_the_face_hidden_from_above": 0.88, "widest_opening_from_above_Å": 2.2, "widest_opening_with_one_missing_Å": 3.1, "face's_protons_left_in_the_cell": {"O–H": 8}, "energy_of_adding_the_first_eV": {"r²SCAN+rVV10": -0.95, "rev-vdW-DF2": -0.88, "optB88-vdW": -1.04, "HSE06-D3(BJ)": -1.04, "ωB97M-V": -0.98, "spread": "0.16 eV (17%)"}, "notes_on_the_results": {"doubts": ["By r²SCAN+rVV10 this form wouldn't be taken up in 100 s at 100 Pa and then stay for a second, between 100 and 300 °C, so the layer may not form.", "Its first molecule's energy is -0.95 eV in r²SCAN+rVV10, where the separate calculation of its reactions on the clean face gave -0.54, at another site or in another pose or cell.", "The layer with a hole lies 0.5 eV above the best packing of as many molecules, and one of its face's atoms is 3.3 Å from its place on the clean face. So the hole may be more reactive than a site that was never filled."]}}}, "precursor_on_a_full_layer": {"Cu(110)": {"cell": "1.08 nm², with 124 atoms in the slab and its layer, 2×2 k-points and a cutoff of 510 eV", "whole_molecule": {"held_by": "no bond or hydrogen bond, going by distances", "shortest_distances_Å": {"its H to an inhibitor's C": 2.64}, "height_of_its_Ru_above_the_undisturbed_layer's_highest_heavy_atom_Å": 2.0, "bader_charge_of_the_bound_molecule_e": -0.01, "binding_energy_eV": {"r²SCAN+rVV10": -0.89, "rev-vdW-DF2": -0.76, "optB88-vdW": -1.08, "spread": "0.32 eV (36%)"}, "vibrations": "estimated", "desorption": {"log10_prefactor_per_second_at_250_C": 18.2, "log10_rate_constant_per_second": {"r²SCAN+rVV10": [9.0, 10.8, 12.0], "rev-vdW-DF2": [10.5, 12.0, 13.0], "optB88-vdW": [6.7, 8.9, 10.4], "spread": [3.8, 3.1, 2.6]}}}, "fastest_reaction_by_r²SCAN+rVV10_at_250_C": {"equation": "Ru(EtCp)₂ → C₁₄H₁₇Ru* + H*, by C–H scission", "doubts": ["Some of these results are doubtful; see the notes after them."], "sort": "scission of one of its C–H bonds", "lengths_at_its_top_Å": {"C–H, parting": 1.85}, "barrier_eV": {"r²SCAN+rVV10": 1.89, "rev-vdW-DF2": 2.01, "optB88-vdW": 2.02, "spread": "0.13 eV (7%)"}, "reaction_energy_eV": {"r²SCAN+rVV10": 0.59, "rev-vdW-DF2": 0.93, "optB88-vdW": 0.62, "spread": "0.34 eV (58%)"}, "vibrations": "estimated", "log10_prefactor_per_second_at_250_C": 12.6, "notes_on_the_results": {"doubts": ["By r²SCAN+rVV10 at 250 °C its H could return within a second, so its rate holds only if that H is carried off."]}}, "log10_rate_of_the_fastest_reaction_per_site_per_second": {"r²SCAN+rVV10": [-12.6, -10.6, -9.1], "rev-vdW-DF2": [-15.5, -12.9, -11.0], "optB88-vdW": [-11.8, -9.9, -8.6], "spread": [3.7, 3.0, 2.4]}, "other_reactions": [{"equation": "[C₆H₅N]H* + Ru(EtCp)₂ → [C₆H₅N]Ru(EtCp)* + EtCpH, where the inhibitor's group is in square brackets", "r²SCAN+rVV10": {"reaction_energy_with_the_by_product_in_the_gas_eV": 3.45}}]}, "SiOCH": "It wasn't calculated, since this layer isn't shown to stay at any of these temperatures, by any of the methods."}, "precursor_on_a_layer_with_one_molecule_missing": {"Cu(110)": {"cell": "1.08 nm², with 111 atoms in the slab and its layer, 2×2 k-points and a cutoff of 510 eV", "not_searched": ["The products of scission of its Ru–EtCp bond didn't keep their bonds as DFT relaxed them."], "whole_molecule": {"held_by": "bonding of its C to the face's Cu", "shortest_distances_Å": {"its C to the face's Cu": 2.3}, "height_of_its_Ru_above_the_undisturbed_layer's_highest_heavy_atom_Å": -0.9, "bader_charge_of_the_bound_molecule_e": 0.01, "binding_energy_eV": {"r²SCAN+rVV10": -1.43, "rev-vdW-DF2": -1.02, "optB88-vdW": -1.41, "spread": "0.41 eV (29%)"}, "vibrations": "estimated", "desorption": {"log10_prefactor_per_second_at_250_C": 18.8, "log10_rate_constant_per_second": {"r²SCAN+rVV10": [2.5, 5.7, 7.8], "rev-vdW-DF2": [7.4, 9.6, 11.1], "optB88-vdW": [2.8, 5.9, 7.9], "spread": [4.9, 3.9, 3.3]}}}, "fastest_reaction_by_r²SCAN+rVV10_at_250_C": {"equation": "Ru(EtCp)₂ → C₁₄H₁₇Ru* + H*, by C–H scission", "doubts": ["Some of these results are doubtful; see the notes after them."], "sort": "scission of one of its C–H bonds", "lengths_at_its_top_Å": {"C–H, parting": 1.85}, "barrier_eV": {"r²SCAN+rVV10": 1.45, "rev-vdW-DF2": 1.34, "optB88-vdW": 1.4, "spread": "0.11 eV (8%)"}, "top_eV": {"r²SCAN+rVV10": 0.02, "rev-vdW-DF2": 0.32, "optB88-vdW": -0.01, "spread": "0.33 eV"}, "reaction_energy_eV": {"r²SCAN+rVV10": -0.52, "rev-vdW-DF2": -0.07, "optB88-vdW": -0.43, "spread": "0.45 eV (87%)"}, "vibrations": "estimated", "log10_prefactor_per_second_at_250_C": 13.3, "notes_on_the_results": {"doubts": ["By r²SCAN+rVV10 at 250 °C its H could return within a second, so its rate holds only if that H is carried off."]}}, "log10_rate_of_the_fastest_reaction_per_site_per_second": {"r²SCAN+rVV10": [-2.5, -1.1, -1.1], "rev-vdW-DF2": [-4.4, -3.9, -3.5], "optB88-vdW": [-1.9, -0.7, -0.9], "spread": [2.5, 3.2, 2.6]}, "other_reactions": [{"equation": "[C₆H₆N]* + Ru(EtCp)₂ → EtCp* + [C₆H₆N]Ru(EtCp), where the inhibitor's group is in square brackets", "doubts": ["Some of these results are doubtful; see the notes after them."], "r²SCAN+rVV10": {"reaction_energy_with_the_by_product_in_the_gas_eV": 2.07}, "notes_on_the_results": {"doubts": ["Its saddle wasn't followed down to the reactants and the products.", "The surface without what leaves was built afresh from the undisturbed layer, which gave a lower form than the search's own. No path to that form was searched.", "In the learned potential its products didn't keep the equation's bonds while they lay together on the surface, so only their energy apart is given."]}}]}, "SiOCH": "It wasn't calculated, since this layer isn't shown to stay at any of these temperatures, by any of the methods."}, "comparison": {"about": "These are calculated steps on ideal slabs, and no forecast of whether or where a film grows, even where the methods agree. A rule that we built on such steps called 22 of 50 published cases of selective deposition rightly (44%), where always saying “no selectivity” gets 25. What follows comes from the same states as the rates above. The precursor's uptake is how often an empty site gains it for at least a second. Where the bound molecule stays that long, every collision is assumed to count, less any that a calculated saddle before that state turns back. Otherwise it's the collisions times the chance of its likeliest reaction that leaves its central atom there. It has a range where a product can fall back or carry that atom off, or where the whole molecule, if it ignored its neighbours, would fill most sites but leaves within a second, as the further step that uses that state up takes a second or no time. Where r²SCAN+rVV10 has a by-product leave within that second, its calculated exit is the further step, and gives no range. By our own criterion the inhibitor stays where a lone molecule takes the layer's form within 100 s at 100 Pa, and then can't return to the gas within a second. A form that loses an H to a metal, or an acidic one to a bare metallic nitride's N or a metal's adsorbed O (whose hop to the metal is assumed), stays instead unless it's over 0.2 eV uphill in free energy, with that H adsorbed or gone as H₂ at 0.1 Pa, and always where we lack the H's energy. The layer is then taken to be complete, unless heat removes one of its molecules, or takes one over the top of a scission on a metal (other than a β hydrogen's), within a second, which may only thin it, and the precursor then has no rate. Nor has it where a form that wouldn't last crosses such a top, or loses one of two fragments other than H, sooner than it returns to the gas. Otherwise, where no form stays the surface is taken to be clean, though a few molecules may still break there, and where only another form does, whose layer wasn't calculated, the precursor has no rate. A layer is full by our own cut-off on what a further molecule gains, and a missing molecule's site is as it was before the inhibitor came. Further bonds, cross-links and reactions of a molecule's leftover ligands are left out, and only a few sorts of loss were searched. A form that has given off a by-product is assumed not to return, though on a hydroxylated oxide it might, by taking a neighbouring OH's proton.", "the_inhibitor's_fate": {"Cu(110)": {"note": "These leave out its decomposition, which has no calculated rate.", "r²SCAN+rVV10": ["stays unless it decomposes", "stays unless it decomposes", "stays unless it decomposes"], "rev-vdW-DF2": ["stays unless it decomposes", "stays unless it decomposes", "stays unless it decomposes"], "optB88-vdW": ["stays unless it decomposes", "stays unless it decomposes", "stays unless it decomposes"]}, "SiOCH": {"r²SCAN+rVV10": ["doesn't stay by the paths that were found", "doesn't stay by the paths that were found", "doesn't stay"], "rev-vdW-DF2": ["doesn't stay by the paths that were found", "doesn't stay by the paths that were found", "doesn't stay"], "optB88-vdW": ["doesn't stay by the paths that were found", "doesn't stay by the paths that were found", "doesn't stay"], "HSE06-D3(BJ)": ["doesn't stay by the paths that were found", "doesn't stay by the paths that were found", "doesn't stay"], "ωB97M-V": ["doesn't stay by the paths that were found", "doesn't stay by the paths that were found", "doesn't stay"]}}, "log10_of_the_precursor's_uptake_on_Cu(110)_over_that_on_SiOCH": {"without the inhibitor": {"r²SCAN+rVV10": ["18.8 to 22.8", 18.5, 15.1], "rev-vdW-DF2": ["15.0 to 17.9", 13.6, 10.8], "optB88-vdW": ["11.9 to 15.6", 11.8, 9.2], "spread": [7.2, 6.7, 5.9]}}, "at_250_C": {"the inhibitor": "By r²SCAN+rVV10, on Cu(110) the inhibitor stays unless it decomposes, and on SiOCH it doesn't stay by the paths that were found. On Cu(110) the layer's form lasts only if the H that it loses is carried off. On Cu(110) no rate is given for the layer's loss by heat or H₂. ", "without the inhibitor": "By r²SCAN+rVV10, on Cu(110) the precursor is taken up by reacting (Ru(EtCp)₂ → C₁₄H₁₇Ru* + H*, by C–H scission), at about 10^4 s⁻¹. On Cu(110) that holds only if the H that it loses doesn't return. On SiOCH the precursor is taken up by reacting (O–H* + Ru(EtCp)₂ → O–Ru(EtCp)* + EtCpH), at under 10^-10 s⁻¹. On SiOCH part of that reaction's way has no calculated top, so the rate may be too high. Its calculated uptake is at least tenfold faster on Cu(110) by all 3 methods."}}, "run_times": {"about": "Measured hours of all the calculations that this pair draws on, most of which other records share. A card is a GPU.", "programs": ["dft", "dft", "PET-MAD-S 1.6.0", "simple-dftd3 1.7"], "r²SCAN+rVV10": {"core_hours": 2278.64, "card_hours": 0.04}, "rev-vdW-DF2": {"core_hours": 150.94}, "optB88-vdW": {"core_hours": 131.47}, "HSE06-D3(BJ)": {"core_hours": 0.24, "card_hours": 0.1}, "ωB97M-V": {"core_hours": 0.56, "card_hours": 0.22}, "searches, and other runs": {"core_hours": 502.65, "card_hours": 0.23}}}